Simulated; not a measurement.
{"formula": "Li2CePaSe4", "space_group": "P2/m", "property": "relaxed structure and formation energy", "method": {"name": "r²SCAN", "program": "dft", "known_error": "On compounds of Pa to Cm in our tests, with or without rVV10, it missed over 50 measured formation enthalpies by 0.07 to 0.08 eV per atom and 147 volumes by 2.2% on average. Its competing phases and elements may have used any of our builds. Put on one zero, their energies agreed within 0.13 meV per atom in nine of ten, but about one magnetic run in fifty ended in another state."}, "notes": ["A learned potential took the relaxation's first steps, and DFT finished it. No distortion of lower symmetry was looked for, except any that an order of spins or orbitals brings, so the crystal may be unstable against one.", "The values with spin–orbit coupling rest on a further run, with no atom moved and the spins started along c. All the others leave it out. With Pa to Cm we haven't tested the coupling's effect on the formation energy against measurement, and it can differ much between functionals and between programs.", "The hull is built from a list of measured and predicted phases of these elements, in the same method. Most of those were relaxed by a learned potential and then loosely by DFT, which in a few left the potential's cell as it was.", "In our tests the cohesive energies of Th to Cm missed by up to 1 eV per atom.", "The states at the Fermi level are averaged over about 0.1 eV.", "A label such as Li1 counts that element's sites, in the structure's order.", "The formation energy is relative to bcc Li, fcc Ce, tetragonal Pa and trigonal Se.", "Our list of phases has no other structure of this formula, so none was compared.", "Few compounds of Pa have been made, so a missing competing phase is likelier than usual.", "r²SCAN leaves the 4f electron of trivalent Ce at the Fermi level, which can make an insulator a metal. A partly filled 4f shell has several states in r²SCAN, and a calculation can end in one that is up to 0.1 eV per atom above the lowest.", "A partly filled 5f shell has several states in r²SCAN, and a calculation can end in one that is up to 0.1 eV per atom above the lowest, with another gap and another ranking of the magnetic orders.", "The moments on protactinium are the spins alone, without the orbital moment, which opposes the spin and is usually as large or larger. The real moments on protactinium, and their order, may be quite different, or they may vanish.", "Protactinium has no stable isotope, so this crystal is radioactive.", "r²SCAN can give a metal moments that are too large, or that the real one lacks, and can choose the wrong order.", "The moment on Ce is the spin alone, without the orbital moment, which opposes the spin and is usually larger."], "caution": "Some of these results are doubtful; see the notes after them.", "values": {"formation_energy_eV_per_atom": -1.69, "energy_above_hull_meV_per_atom": 40, "cohesive_energy_eV_per_atom": 4.64, "band_gap_eV": 0.0, "states_at_fermi_level_per_eV_per_atom": 0.26, "unenhanced_sommerfeld_coefficient_mJ_per_K2_per_mol_of_atoms": 0.61, "density_g_per_cm3": 5.91, "volume_Å3_per_atom": 24.6, "magnetic_order": "ferromagnetic", "kind_of_order_is_decided_in_this_method": false, "net_moment_μB_per_formula_unit": 3.0, "formation_energy_with_spin_orbit_eV_per_atom": -1.688, "band_gap_with_spin_orbit_eV": 0.0, "states_at_fermi_level_with_spin_orbit_per_eV_per_atom": 0.44, "dimensions_of_bonding": 3, "is_polar": false, "nearest_neighbours_Å": {"Li–Se": 2.84, "Pa–Se": 2.9, "Ce–Se": 2.97}, "neighbours": {"Li1": "6 Se (4 at 2.88 and 2 at 2.94 Å) [LiSe₆ octahedron, angles 86 to 94°]", "Li2": "6 Se (4 at 2.84 and 2 at 2.86 Å) [LiSe₆ octahedron, angles 87 to 93°]", "Ce": "6 Se (4 at 2.97 and 2 at 2.98 Å) [CeSe₆ octahedron]", "Pa": "6 Se (2 at 2.90 and 4 at 2.93 Å) [PaSe₆ octahedron]", "Se1": "3 Li (2 at 2.84 and 1 at 2.94 Å), 1 Pa at 2.90 Å and 2 Ce at 2.97 Å", "Se2": "3 Li (1 at 2.86 and 2 at 2.88 Å), 2 Pa at 2.93 Å and 1 Ce at 2.98 Å"}, "lowest_mixture_of_other_formulas": [{"formula": "Li2Se", "space_group": "Fm-3m", "share_of_atoms": 0.348, "formation_energy_eV_per_atom": -1.429, "structure_is_from": "the Materials Project"}, {"formula": "Ce2PaSe5", "space_group": "Pnma", "share_of_atoms": 0.286, "formation_energy_eV_per_atom": -2.042, "structure_is_by_analogy": true}, {"formula": "Pa2Se3", "space_group": "Pnma", "share_of_atoms": 0.223, "formation_energy_eV_per_atom": -1.596, "structure_is_by_analogy": true}, {"formula": "LiCe3Se4", "space_group": "Pm-3m", "share_of_atoms": 0.143, "formation_energy_eV_per_atom": -2.049, "structure_is_from": "Alexandria"}], "energy_above_that_mixture_meV_per_atom": 40}, "structure": {"cell": {"a": 6.994, "b": 4.123, "c": 7.26, "beta": 109.93}, "sites": [["Li", "1a", 0, 0, 0], ["Li", "1f", 0, 0.5, 0.5], ["Ce", "1e", 0.5, 0.5, 0], ["Pa", "1g", 0.5, 0, 0.5], ["Se", "2m", 0.2397, 0, 0.7367], ["Se", "2n", 0.2396, 0.5, 0.25]], "relaxed_in": "r²SCAN", "before_relaxation": {"source": "a calculated one from the Alexandria database", "space_group": "P2/m", "cell": {"a": 7.007, "b": 4.081, "c": 7.129, "beta": 109.61}, "sites": [["Li", "1a", 0, 0, 0], ["Li", "1f", 0, 0.5, 0.5], ["Ce", "1e", 0.5, 0.5, 0], ["Pa", "1g", 0.5, 0, 0.5], ["Se", "2m", 0.2374, 0, 0.7374], ["Se", "2n", 0.238, 0.5, 0.2523]]}}, "notes_on_the_results": {"notes": ["Through its 6 Se, Li1 shares edges with 6 Li, 4 Ce and 2 Pa, and corners with 6 Pa. Through its 6 Se, Li2 shares edges with 6 Li, 2 Ce and 4 Pa, and corners with 6 Ce. Through its 6 Se, Ce shares edges with 6 Li, 2 Ce and 4 Pa, and corners with 6 Li. Through its 6 Se, Pa shares edges with 6 Li, 4 Ce and 2 Pa, and corners with 6 Li.", "The magnetic order is undecided, since the lowest states are too close to rank with confidence.", "It has no gap, as the valence and conduction bands overlap, by at least 0.30 eV. r²SCAN puts the filled 5f levels of protactinium too high and the empty ones too low, which can close a gap, and then makes its magnetic order unreliable.", "With spin–orbit coupling it has no gap, as the valence and conduction bands, of both spins together, overlap by at least 0.26 eV. Without it there is none, as they overlap by at least 0.30 eV. The two overlaps come from different k-points, so a change in them needn't all be the coupling's."]}, "run_times": {"relaxation_and_ground_state": ["The learned potential PET-MAD, first guess at the structure, which DFT may not use (8 atoms): 13 s on 4 vCPUs (AMD EPYC).", "r²SCAN single point, 4 runs (8 atoms, spin-polarised): from 2.2 min (54 k-points) to 2.8 min (180 k-points, light settings) on 4 vCPUs (Intel Xeon), summing to 10 min.", "r²SCAN single point, 14 runs (spin-polarised): from 43 s (8 atoms, 192 k-points, light settings) to 33 min (16 atoms, 216 k-points) on 16 vCPUs (Intel Xeon), summing to 66 min.", "r²SCAN relaxation, 4 runs (spin-polarised): from 6.5 min (8 atoms, 224 k-points, 8 steps) to 9.3 min (16 atoms, 100 k-points, 5 steps) on 16 vCPUs (Intel Xeon), summing to 32 min.", "r²SCAN single point (8 atoms, 168 k-points, light settings): 15 s on 4 vCPUs (Intel Xeon).", "r²SCAN single point, 2 runs (16 atoms, 96 k-points, spin-polarised, light settings): 43 to 60 s each on 16 vCPUs (Intel Xeon).", "r²SCAN single point with band energies, 4 runs (8 atoms, 432 k-points, spin-polarised): from 2.5 min (bands at 32 k-points) to 3.0 min (bands at 324 k-points) on 16 vCPUs (Intel Xeon), summing to 11 min.", "r²SCAN single point with density of states (8 atoms, 96 k-points, 768-point k-mesh for the density of states, spin-polarised): 46 s on 16 vCPUs (Intel Xeon).", "r²SCAN+SOC single point with density of states (8 atoms, 96 k-points, 768-point k-mesh for the density of states): 16 min on 16 vCPUs (Intel Xeon).", "r²SCAN+SOC single point with band energies (8 atoms, 96 k-points, bands at 17 k-points): 13 min on 16 vCPUs (Intel Xeon).", "Together these used 38 vCPU-hours."]}}